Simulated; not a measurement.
{"material": "amorphous SiO₂/largely crystalline HfO₂ with an oxide layer of 50% Ga and 50% V", "family": "dipole layers between amorphous silica and largely crystalline hafnia", "design": {"dopant": "V", "codopant": "Ga", "share": 50}, "added_cations_1e14_per_cm2": {"Ga": 3.63, "V": 3.63}, "method": "Learned potentials made this structure. NEP89 quenched the two films, and PET-MAD relaxed them, and then, with every mass set to 25 u, melted the middle of the stack at 5000 K, held it at 3200 K for 4.5 ps, cooled it to 1400 K in 9 ps and then to 100 K, and relaxed it. r²SCAN at 500 eV (PAW, Γ point, dipole correction) then relaxed it for up to 12 steps, towards 0.12 eV/Å. Atoms tagged 0 stayed where the potentials put them, and those tagged 2 moved as one body. The undoped stacks' and crystalline oxides' values were calculated beforehand in the DFT code, with the same PAW files. A threshold shift is the vacuum step of a blank, which is the same stack with a layer of HfO₂, less this stack's.", "check_against_measurements": "This method missed its check: for six elements, differences between mean shifts were 0.32 V off, where 0.25 was allowed and predicting no change gives 0.44. That supports a large change's direction, and not its size. The other quantities are unchecked. No measured shift was compared for Ga. No measured shift was compared for V.", "limits": "There is no silicon channel, gate metal or fixed charge, and the layer was put at the interface by hand. The potentials have no explicit long-range electrostatics. PET-MAD's energies favour large dipoles more than r²SCAN's do, so it probably exaggerates differences between layers. The slab's free faces can set its gap. The melt's height is fixed by an assumed volume for each oxide, which the added thickness mostly repeats.", "note": "This is one small glass. Its step scatters from glass to glass by 0.6 to 1.2 V, depending on the layer, so only the mean of many is a prediction. A state's shares are as the DFT code divides it among the atoms, and another division would give other shares.", "zero_of_the_shifts": "The blank only adds HfO₂ to HfO₂, which should shift nothing, yet its vacuum step lies 0.26 ± 0.05 V from that of the stack with no layer, for an unknown cause. So the zero of these shifts is unsure by about that much, and those from the blank were mostly more negative than the measured ones. This layer's mean shift is negative from the blank and positive from the stack with no layer, so the calculation doesn't show which way it moves a threshold.", "threshold_shift_of_all_cells_V": {"mean": -0.063, "standard_error": 0.073, "cells": 124, "mean_from_the_stack_with_no_layer": 0.216}, "r2SCAN": {"vacuum_step_hafnia_less_silica_eV": -1.411, "slab_gap_eV": 1.941, "highest_filled_state_shares": {"O": 0.96, "Si": 0.0, "Hf": 0.03, "Ga": 0.01, "V": 0.0}, "lowest_empty_state_shares": {"O": 0.24, "Si": 0.0, "Hf": 0.03, "Ga": 0.01, "V": 0.72}, "threshold_shift_V": -0.974, "largest_force_left_eV_per_angstrom": 0.68, "dopants": {"Ga": {"effective_coordination_number": 3.83, "oxygen_bond_angstrom": 1.85, "share_of_its_oxygens_on_Si": 0.2, "share_of_its_oxygens_on_Hf": 0.67}, "V": {"effective_coordination_number": 3.83, "oxygen_bond_angstrom": 1.738, "share_of_its_oxygens_on_Si": 0.29, "share_of_its_oxygens_on_Hf": 0.53}}, "Si_O_Si_bridges": 43, "oxygens_on_one_Si": 10, "O_O_bonds": 0}, "structure_from_the_learned_potentials": {"cell_angstrom": [10.5, 10.5, 29.0], "elements": "O Si Si Si O O O Si O O O Si Si O Si O Si Si Si O Si O O Si O O O Si Si O O O O O Si O O Si O O Si O O O O Si O O Si O O O O Si O Si O O O Si Si O O Si O O O O O O O O Hf O O Hf O O O O Hf O O Hf Hf O Hf O O O Hf O Hf O O O O O Hf O Hf O O O Hf O O Hf O O Hf Hf O O Hf O O O O Hf Hf O O O O Hf O Hf O O Hf O O O Hf O O O Hf O Hf O O Hf O Ga O V O Ga O O O O O V O Ga O O O V Ga O O O V O", "tags": "111000111110010001101110010110011100010110000011001010110000011100100001212122111212211222111112212121112212111121222211221111222212112222221121111111111111111111111111", "positions_angstrom": [[3.395, 4.89, 14.262], [4.244, 4.347, 11.33], [6.38, 7.415, 9.052], [1.159, 3.825, 5.848], [6.919, 7.622, 5.864], [6.469, 1.469, 6.085], [10.152, 4.003, 9.724], [8.948, 3.463, 10.698], [0.112, 10.444, 19.278], [5.626, 0.8, 9.752], [4.021, 9.94, 11.249], [8.874, 3.632, 6.174], [10.361, 4.846, 8.349], [4.845, 10.088, 14.447], [3.841, 4.795, 5.652], [1.033, 4.197, 7.435], [7.846, 0.888, 6.763], [7.208, 1.171, 9.781], [4.708, 9.949, 9.773], [4.77, 3.497, 5.253], [7.066, 5.617, 11.608], [10.146, 0.761, 10.166], [1.801, 8.921, 12.607], [8.081, 8.376, 6.748], [1.217, 0.791, 8.085], [8.435, 4.776, 11.449], [1.856, 8.238, 7.266], [4.673, 8.533, 14.822], [0.621, 10.391, 9.261], [8.982, 2.022, 6.467], [10.392, 9.069, 8.718], [5.792, 4.628, 11.647], [3.398, 5.678, 11.848], [7.275, 6.342, 13.028], [2.26, 1.358, 6.982], [3.602, 4.779, 7.251], [3.718, 9.927, 8.475], [9.341, 0.829, 11.569], [2.317, 4.683, 5.06], [7.696, 2.73, 9.924], [2.75, 2.302, 13.078], [7.567, 8.204, 8.307], [1.594, 2.268, 5.834], [10.159, 4.002, 5.222], [4.715, 6.122, 5.33], [6.066, 3.047, 6.136], [1.505, 3.376, 13.117], [5.494, 8.557, 9.74], [0.318, 7.854, 7.741], [0.245, 6.421, 8.515], [1.748, 9.855, 10.248], [8.157, 9.908, 6.207], [2.186, 0.989, 12.336], [4.162, 3.597, 8.194], [9.421, 2.424, 11.866], [3.352, 6.278, 13.395], [7.372, 3.883, 5.612], [3.384, 2.216, 7.794], [7.768, 0.681, 8.348], [3.17, 9.232, 7.099], [5.41, 7.195, 6.34], [4.022, 4.038, 9.746], [6.912, 6.494, 10.25], [2.474, 10.06, 11.651], [5.585, 6.609, 7.855], [2.811, 0.039, 6.206], [3.883, 2.986, 12.152], [9.612, 7.793, 6.62], [8.996, 4.578, 7.496], [4.389, 8.449, 6.408], [5.712, 3.369, 7.708], [4.334, 7.54, 13.535], [4.154, 0.06, 23.512], [8.025, 7.806, 17.727], [5.626, 0.061, 22.127], [2.422, 0.037, 19.627], [2.862, 8.818, 23.884], [8.147, 7.06, 21.932], [6.459, 2.013, 15.523], [6.549, 8.805, 20.354], [0.535, 3.432, 19.513], [8.15, 3.56, 21.934], [9.416, 2.34, 20.107], [4.154, 3.561, 23.514], [6.738, 5.314, 22.418], [5.777, 0.206, 17.999], [9.874, 4.42, 16.64], [5.622, 7.062, 22.124], [0.055, 1.81, 23.935], [0.055, 8.812, 23.937], [4.11, 7.239, 19.646], [0.632, 6.022, 17.146], [7.73, 3.451, 19.639], [6.746, 1.716, 20.335], [1.122, 5.288, 20.21], [2.901, 0.062, 21.926], [5.302, 8.81, 23.94], [1.769, 8.606, 20.252], [9.406, 3.56, 23.515], [2.766, 7.068, 18.237], [1.488, 5.315, 22.413], [1.672, 1.898, 20.343], [2.649, 3.537, 18.556], [1.859, 6.635, 14.098], [1.492, 1.813, 22.411], [0.37, 7.064, 22.122], [7.177, 5.317, 20.288], [6.742, 1.811, 22.42], [4.281, 1.321, 19.877], [7.628, 2.796, 17.59], [9.332, 9.482, 17.902], [7.618, 7.248, 19.728], [5.626, 3.562, 22.127], [5.647, 3.541, 18.802], [1.49, 8.813, 22.41], [0.375, 0.063, 22.121], [0.053, 5.312, 23.937], [5.3, 5.312, 23.94], [0.66, 8.541, 17.624], [3.943, 3.421, 20.037], [9.404, 7.062, 23.514], [8.152, 0.055, 21.934], [4.203, 5.35, 20.264], [9.705, 7.681, 13.267], [1.444, 3.953, 15.766], [2.33, 2.378, 16.946], [2.899, 3.563, 21.93], [9.409, 0.059, 23.513], [8.113, 5.314, 23.888], [8.115, 1.813, 23.889], [1.732, 7.56, 16.318], [2.859, 5.317, 23.884], [9.543, 7.759, 19.667], [6.054, 7.95, 15.431], [6.74, 8.812, 22.417], [2.895, 7.071, 21.928], [0.374, 3.564, 22.122], [2.863, 1.814, 23.883], [4.151, 7.063, 23.513], [5.303, 1.811, 23.94], [0.83, 7.087, 19.217], [2.372, 0.613, 17.719], [8.113, 8.811, 23.89], [6.718, 6.701, 16.703], [10.312, 5.157, 14.207], [8.251, 1.69, 16.027], [5.767, 6.905, 18.521], [5.738, 0.114, 19.573], [0.654, 8.971, 15.066], [9.199, 0.514, 20.31], [8.38, 5.864, 15.812], [4.4, 2.319, 16.784], [5.897, 4.756, 16.456], [9.253, 3.022, 15.411], [0.409, 2.798, 17.631], [0.245, 8.973, 13.465], [3.49, 8.313, 15.887], [8.775, 6.21, 14.023], [4.23, 9.374, 19.658], [7.986, 10.353, 19.117], [9.297, 4.519, 18.659], [5.939, 3.214, 17.094], [4.84, 1.197, 15.228], [8.893, 0.074, 16.351], [7.831, 0.411, 11.099], [3.192, 1.925, 14.61], [1.477, 4.691, 14.26], [9.91, 10.416, 12.787]]}, "structure_after_r2SCAN": {"cell_angstrom": [10.5, 10.5, 29.0], "elements": "O Si Si Si O O O Si O O O Si Si O Si O Si Si Si O Si O O Si O O O Si Si O O O O O Si O O Si O O Si O O O O Si O O Si O O O O Si O Si O O O Si Si O O Si O O O O O O O O Hf O O Hf O O O O Hf O O Hf Hf O Hf O O O Hf O Hf O O O O O Hf O Hf O O O Hf O O Hf O O Hf Hf O O Hf O O O O Hf Hf O O O O Hf O Hf O O Hf O O O Hf O O O Hf O Hf O O Hf O Ga O V O Ga O O O O O V O Ga O O O V Ga O O O V O", "tags": "111000111110010001101110010110011100010110000011001010110000011100100001212122111212211222111112212121112212111121222211221111222212112222221121111111111111111111111111", "positions_angstrom": [[3.085, 5.348, 14.157], [4.29, 4.378, 11.28], [6.352, 7.449, 9.039], [1.159, 3.825, 5.848], [6.919, 7.622, 5.864], [6.469, 1.469, 6.085], [10.156, 4.039, 9.74], [8.931, 3.524, 10.694], [-0.463, 10.996, 19.168], [5.616, 0.853, 9.708], [3.982, 10.106, 11.23], [8.874, 3.632, 6.174], [10.361, 4.846, 8.349], [4.359, 10.364, 14.384], [3.841, 4.795, 5.652], [1.033, 4.197, 7.435], [7.846, 0.888, 6.763], [7.195, 1.227, 9.756], [4.703, 10.001, 9.772], [4.77, 3.497, 5.253], [7.014, 5.618, 11.53], [10.116, 0.77, 10.156], [1.78, 9.292, 12.718], [8.081, 8.376, 6.748], [1.217, 0.791, 8.085], [8.432, 4.845, 11.457], [1.856, 8.238, 7.266], [4.318, 8.767, 14.601], [0.598, 10.399, 9.257], [8.982, 2.022, 6.467], [10.392, 9.069, 8.718], [5.854, 4.503, 11.577], [3.577, 5.805, 11.606], [7.054, 6.498, 12.866], [2.26, 1.358, 6.982], [3.602, 4.779, 7.251], [3.718, 9.927, 8.475], [9.306, 0.89, 11.549], [2.317, 4.683, 5.06], [7.704, 2.782, 9.891], [2.485, 2.536, 12.951], [7.567, 8.204, 8.307], [1.594, 2.268, 5.834], [10.159, 4.002, 5.222], [4.715, 6.122, 5.33], [6.066, 3.047, 6.136], [1.297, 3.683, 12.892], [5.499, 8.602, 9.771], [0.318, 7.854, 7.741], [0.245, 6.421, 8.515], [1.714, 9.853, 10.255], [8.157, 9.908, 6.207], [2.039, 1.276, 12.061], [4.162, 3.597, 8.194], [9.405, 2.479, 11.85], [3.149, 6.536, 13.002], [7.372, 3.883, 5.612], [3.384, 2.216, 7.794], [7.768, 0.681, 8.348], [3.17, 9.232, 7.099], [5.41, 7.195, 6.34], [4.004, 3.97, 9.744], [6.859, 6.439, 10.156], [2.431, 10.275, 11.612], [5.585, 6.609, 7.855], [2.811, 0.039, 6.206], [3.786, 3.188, 12.257], [9.612, 7.793, 6.62], [8.996, 4.578, 7.496], [4.389, 8.449, 6.408], [5.712, 3.369, 7.708], [4.054, 7.835, 13.258], [3.621, 0.532, 23.377], [7.678, 8.194, 17.55], [5.093, 0.534, 21.992], [1.794, 0.546, 19.482], [2.328, 9.29, 23.75], [7.613, 7.532, 21.798], [6.024, 2.297, 15.42], [5.856, 9.061, 20.206], [0.033, 3.907, 19.281], [7.616, 4.033, 21.799], [8.924, 2.835, 19.937], [3.621, 4.033, 23.38], [6.205, 5.786, 22.284], [5.166, 0.726, 17.832], [9.59, 4.88, 16.338], [5.088, 7.534, 21.99], [-0.478, 2.283, 23.8], [-0.479, 9.284, 23.803], [3.978, 7.735, 19.6], [0.348, 6.403, 17.17], [7.256, 3.945, 19.479], [6.33, 2.154, 20.189], [0.631, 5.71, 20.111], [2.368, 0.534, 21.792], [4.769, 9.282, 23.805], [1.17, 9.212, 20.228], [8.873, 4.033, 23.38], [2.417, 7.617, 18.368], [0.954, 5.788, 22.278], [1.157, 2.402, 20.187], [2.198, 4.01, 18.397], [1.499, 6.748, 13.092], [0.958, 2.285, 22.277], [-0.163, 7.536, 21.987], [6.736, 5.811, 20.14], [6.208, 2.283, 22.285], [3.798, 1.853, 19.764], [7.105, 2.995, 17.543], [8.929, 9.885, 17.802], [7.193, 7.706, 19.551], [5.093, 4.034, 21.993], [5.167, 4.021, 18.663], [0.957, 9.286, 22.276], [-0.158, 0.535, 21.987], [-0.481, 5.785, 23.803], [4.766, 5.784, 23.806], [0.314, 9.027, 17.657], [3.449, 3.94, 19.9], [8.871, 7.534, 23.38], [7.619, 0.527, 21.8], [3.808, 5.845, 20.183], [9.521, 7.898, 12.875], [1.178, 4.398, 15.55], [1.913, 2.829, 16.773], [2.366, 4.036, 21.796], [8.876, 0.531, 23.379], [7.579, 5.786, 23.754], [7.582, 2.286, 23.755], [1.458, 7.931, 16.547], [2.326, 5.789, 23.749], [9.111, 8.214, 19.553], [5.749, 8.272, 15.174], [6.206, 9.284, 22.283], [2.361, 7.543, 21.794], [-0.16, 4.036, 21.988], [2.329, 2.286, 23.749], [3.618, 7.535, 23.378], [4.769, 2.283, 23.806], [0.432, 7.582, 19.314], [1.917, 1.064, 17.575], [7.579, 9.283, 23.756], [6.444, 7.073, 16.47], [10.056, 5.53, 14.138], [7.817, 2.069, 15.94], [5.415, 7.29, 18.272], [5.098, 0.595, 19.405], [0.335, 8.848, 14.972], [8.506, 1.04, 20.106], [8.153, 6.372, 15.611], [3.963, 2.829, 16.588], [5.718, 5.107, 16.303], [8.722, 3.472, 15.333], [-0.002, 3.249, 17.409], [0.156, 9.028, 13.347], [3.162, 8.32, 15.63], [8.563, 6.581, 13.809], [3.652, 9.902, 19.488], [7.43, 10.577, 18.993], [8.784, 4.925, 18.378], [5.526, 3.586, 16.982], [4.416, 1.486, 15.149], [8.539, 0.481, 16.244], [7.794, 0.481, 11.092], [2.742, 2.151, 14.519], [1.241, 5.056, 13.957], [9.866, 10.54, 12.815]]}, "run_times": ["melt and quench of 2 cells with the learned potential PET-MAD, 64 runs (168 atoms): 2,579 to 6,578 s each on 4 vCPUs (AMD EPYC, Intel Xeon).", "r²SCAN relaxation, 128 runs (168 atoms): 126 to 1,663 s each on 16 vCPUs (AMD EPYC, Intel Xeon).", "HSE06 single point, 4 runs (168 atoms): 616 to 1,709 s each on 16 vCPUs (AMD EPYC, Intel Xeon)."]}